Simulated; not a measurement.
{"material": "Cu₅Sn₄ with Pd on 2 of 15 Cu sites and Zn on 2 of 12 Sn sites", "family": "alloyed compounds of solder joints and wire bonds", "design": {"compound": "Cu5Sn4", "pad_additive": "Pd", "pad_percent": 10, "solder_additive": "Zn", "solder_percent": 20}, "formula": "Cu13Pd2Sn10Zn2", "started_from": "a structure of the plain compound from a list of calculated crystals, which a learned potential may have relaxed", "space_group_of_that_start": "C2", "method": "r²SCAN, at 0 K, with the cell and atoms relaxed and without spin–orbit coupling", "check_against_measurements": {"summary": "For plain compounds the change of volume passed its check against diffraction, where differences between two missed by 1.6 percentage points (root mean square, 106 crystals), or 2.1 for those of Fe and Co (19). So did an additive's effect on it in alloys without Fe or Co, missing by 0.8 in 10 series. The heat was compared with calorimetry on 52 crystals, and on 11 additions, whose effects it missed by 3.7 kJ for each mole of atoms, against a bar of 2.5, and the energy above rivals is unchecked.", "properties": {"change of volume": {"bar": "missed, with an error in an additive's effect of 1.01 percentage points in alloys with Fe or Co, the only ones that missed, against a bar of 1 and 1.7 for predicting no change", "least_change_taken_as_resolved": "2.2 percentage points"}, "heat of reaction": {"bar": "missed, with an error in a change of 11 kJ for each mole of atoms, against a bar of 8 and 27 for predicting no change", "least_change_taken_as_resolved": "11.1 kJ/mol of atoms"}}}, "warnings": "The compound is in the lowest of the ordered structures that were tried, which isn't always the one that is known, and it may form only when hot or under pressure. Most measured compounds of Cu, Ni, Fe and Co give out more heat than is calculated, so a positive heat needn't mean that one doesn't form. The rivals are the elements and a list of binary compounds, calculated in the same way, with no solid solutions or ternary compounds. Phonons aren't tested.", "volume_change_on_forming_from_the_solid_elements_percent": -5.0, "heat_of_formation_kJ_per_mole_of_atoms": -11.05, "energy_above_its_rivals_kJ_per_mole_of_atoms": 1.71, "rivals_lowest_mixture_by_shares_of_the_atoms": {"Cu": 0.185, "CuSn": 0.444, "CuZn": 0.148, "PdSn2": 0.222}, "largest_move_of_an_atom_on_relaxing_angstrom": 0.27, "largest_strain_of_the_cells_shape_percent": 2.1, "passes_the_test_of_stability": true, "test_of_stability": "On relaxing, no atom moves by over 0.6 Å and the cell's shape strains by at most 12%. The crystal also lies at most 5 kJ for each mole of atoms above its rivals, or, if the compound without additives already lies above its own rivals, at most 5 kJ more than that.", "volume_cubic_angstrom_per_atom": 16.997, "density_g_per_cm3": 8.528, "structure_before_relaxing": {"cell_angstrom": [[7.2549, 0.0, 0.0], [-3.6274, 6.2938, 0.0], [0.0, -0.0963, 10.0703]], "symbols": ["Cu", "Cu", "Pd", "Cu", "Cu", "Cu", "Cu", "Cu", "Cu", "Cu", "Cu", "Cu", "Cu", "Pd", "Cu", "Sn", "Sn", "Sn", "Sn", "Zn", "Zn", "Sn", "Sn", "Sn", "Sn", "Sn", "Sn"], "fractional_positions": [[0.32092, 0.0, 0.0], [0.99669, 0.01742, 0.62337], [0.97927, 0.98258, 0.37663], [0.01099, 0.01463, 0.87467], [0.99636, 0.98537, 0.12533], [0.31417, 0.34015, 0.74992], [0.97402, 0.65985, 0.25008], [0.31176, 0.6496, 0.62294], [0.66216, 0.3504, 0.37706], [0.31354, 0.66648, 0.87472], [0.64706, 0.33352, 0.12528], [0.61927, 0.32064, 0.87464], [0.29863, 0.67936, 0.12536], [0.63184, 0.33773, 0.62374], [0.29411, 0.66227, 0.37626], [0.67828, 0.0, 0.0], [0.65138, 0.0, 0.5], [0.94821, 0.32586, 0.75032], [0.62235, 0.67414, 0.24968], [0.95553, 0.6417, 0.98057], [0.31383, 0.3583, 0.01943], [0.97472, 0.66263, 0.51998], [0.31209, 0.33737, 0.48002], [0.32224, 0.98054, 0.73048], [0.34171, 0.01947, 0.26952], [0.67141, 0.70163, 0.75017], [0.96978, 0.29837, 0.24983]]}, "structure_after_relaxing": {"cell_angstrom": [[7.1946, 0.0085, -0.0138], [-3.5899, 6.205, 0.0263], [-0.0193, -0.0643, 10.2727]], "symbols": ["Cu", "Cu", "Pd", "Cu", "Cu", "Cu", "Cu", "Cu", "Cu", "Cu", "Cu", "Cu", "Cu", "Pd", "Cu", "Sn", "Sn", "Sn", "Sn", "Zn", "Zn", "Sn", "Sn", "Sn", "Sn", "Sn", "Sn"], "fractional_positions": [[0.30741, -0.00284, -0.00057], [0.98929, 0.02038, 0.63266], [0.97565, 0.99, 0.37549], [0.00583, 0.01368, 0.87739], [0.99324, 0.97517, 0.11632], [0.30631, 0.34111, 0.75746], [0.97708, 0.65593, 0.24214], [0.3176, 0.65635, 0.62422], [0.66898, 0.34664, 0.3679], [0.31221, 0.66362, 0.87872], [0.64861, 0.33681, 0.12192], [0.61609, 0.335, 0.88584], [0.29547, 0.66794, 0.12012], [0.63941, 0.33191, 0.62409], [0.30683, 0.66868, 0.37523], [0.67018, -0.00297, 0.0007], [0.64943, -0.00128, 0.50119], [0.95132, 0.34169, 0.77416], [0.61834, 0.66253, 0.23611], [0.95864, 0.64143, 0.98606], [0.3135, 0.35495, 0.01458], [0.98242, 0.66791, 0.51367], [0.31703, 0.33875, 0.48557], [0.31226, 0.97718, 0.74024], [0.33929, 0.02101, 0.2606], [0.67316, 0.69341, 0.76012], [0.98671, 0.305, 0.22805]]}, "additives_sites": "One ordered arrangement, the lowest that the learned potential PET-MAD found on relaxing candidates. It also gave the starting volume.", "run_times": ["search of arrangements with the learned potential PET-MAD (27 atoms): 110 s on 16 vCPUs (AMD EPYC).", "r²SCAN relaxation of the cell (27 atoms): 530 s on 16 vCPUs (AMD EPYC).", "r²SCAN relaxation of the cell (27 atoms): 457 s on 60 vCPUs (AMD EPYC).", "r²SCAN bands in the DFT code (27 atoms): 200 s on 60 vCPUs (AMD EPYC)."]}